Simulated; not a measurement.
{"formula": "Ca3HfZr2N6", "space_group": "C2/m", "property": "point defect", "of": {"defect": "Hf on Zr's site"}, "method": {"name": "r²SCAN supercell at one k-point, searched from several starting structures in PBEsol, relaxed in VASP, given its energies by single points in our DFT code, corrected for its size, and set against HSE06's band edges", "program": "VASP 6.6.1 for the supercells' structures, with our DFT code for their energies, our DFT code for the band edges and the permittivity, and pydefect 0.10.1 for the correction", "known_error": "This sort of defect wasn't checked systematically, but donors' levels deeper than 0.1 eV were 0.4 eV from measured ones on average, and anion vacancies' 0.6 eV; formation energies were 0.5 eV off for Schottky and Frenkel pairs, nearly all in halides, and a like calculation of neutral oxygen vacancies was 0.8 eV off. All those tests but the oxygen vacancies' had VASP's energies for the supercells, and not our DFT code's. The cells weren't relaxed again in our DFT code, which would usually change the energies only slightly."}, "notes": ["Charges from +2 to −2 were calculated, in a supercell of 72 atoms whose images lie 9.9 Å apart. There, at one mean-value k-point, away from Γ, VASP relaxed 16 defect structures with PBEsol, and then, with r²SCAN, the best at each charge that the defect held. A relaxation stops, often at its first step in the second functional, once it is predicted to gain under 4 meV more in the first or 8 meV in the second, and that gain is counted. One that runs out of steps may have up to 50 meV left. The size correction (after Kumagai and Oba) uses a static permittivity of 29 to 93 by axis.", "Where Hf has a partly filled d or f shell, its levels are less sure, since r²SCAN misplaces such a shell.", "N₂ is taken as no richer than at 1000 K and 1 bar, and all else is at 0 K.", "An electron that might trap itself beside it wasn't sought. Only the nearest neighbours are listed, so longer bonds may be left out."], "caution": "Some of these results are doubtful; see the notes after them.", "values": {"host_band_gap_eV": 1.41, "stable_charges": [0], "transition_levels": [], "formation_energy_with_fermi_level_at_valence_band_top_eV": {"0": 0.0}, "formation_energy_with_fermi_level_in_mid_gap_eV": 0.0, "growth_for_these_energies": {"favours_the_defect": "most", "chemical_potentials_from_elements_at_0_K_eV": {"Hf": -3.08, "Zr": -2.88}, "in_equilibrium_with": ["solid CaHfN₂ from the Materials Project", "solid CaZrN₂ from the Materials Project"]}}, "structure": {"cell": {"a": 14.691, "b": 3.3, "c": 6.767, "beta": 105.31}, "sites": [["Ca", "2a", 0, 0, 0], ["Ca", "4i", 0.3335, 0, 0.6664], ["Hf", "2c", 0, 0, 0.5], ["Zr", "4i", 0.3337, 0, 0.1672], ["N", "4i", 0.1578, 0, 0.6016], ["N", "4i", 0.1744, 0, 0.0638], ["N", "4i", 0.4927, 0, 0.2718]], "relaxed_in": "r²SCAN", "starting_structure": "a calculated one from the Alexandria database"}, "ground_state": {"method": "r²SCAN", "program": "our DFT code", "energy_above_hull_meV_per_atom": 1, "magnetic_order": "none"}, "notes_on_the_results": {"notes": ["Aligned by the mean electrostatic potential, HSE06's valence-band top lies 0.45 eV below r²SCAN's, and its conduction-band bottom 0.12 eV above r²SCAN's, whose gap is 0.85 eV with the supercell's settings. These values leave out spin–orbit coupling, which narrows the ground state's gap by 0.02 eV. Unless it is said below, a deep level stays put while those edges move, so its depth changes by that edge's shift.", "The formation energies and levels are from single points in our DFT code with r²SCAN, at the same k-point, on the structures that VASP relaxed: the perfect cell's and the defect's at charges of +2 and 0. The elements' energies are our DFT code's too, as the chemical potentials are. The structures, the spins and the orbitals that decide which states count are VASP's. So are r²SCAN's own gap and band edges above.", "The defect is neutral at every Fermi level, with no level in the gap.", "At a charge of 0, it has 6 N at 2.24 Å, where Zr had 6 N at 2.26 Å.", "With the Fermi level at the valence-band top, the formation energy is 2.08 eV at a charge of +2. By these runs that charge is never stable, and in a larger cell the defect may not keep it.", "The remaining notes are on the crystal's structure and ground state.", "At its size, the gap in r²SCAN is typically 20 to 40% too narrow, by our tests, and can be under half the real one."]}, "run_times": {"this_property": ["Our DFT code, r²SCAN single point (12 atoms, 64 k-points): 11 s on 4 vCPUs (AMD EPYC).", "Our DFT code, HSE06 single point with band energies (12 atoms, 96 k-points, bands at 2 k-points): 52 min on 16 vCPUs (AMD EPYC).", "Our DFT code, r²SCAN single point with band energies (12 atoms, 135 k-points, bands at 4 k-points): 20 s on 4 vCPUs (Intel Xeon).", "Our DFT code, r²SCAN DFPT Γ-point phonons, permittivity and Born charges with their ground state (12 atoms, 160 k-points, further k-points of its own for the field's response): 89 s on 16 vCPUs (AMD EPYC).", "pydefect, finite-size charge corrections, 15 runs: 2 to 4 s each on 4 vCPUs, summing to 42 s.", "Our DFT code, r²SCAN single point, 3 runs (72 atoms, 1 k-point): from 28 s to 78 s on 4 vCPUs (Intel Xeon), summing to 2.3 min.", "Its runs, timed or not, include those on the perfect crystal, and any on an element, but not those behind its hull of competing phases."]}}